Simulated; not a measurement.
{"formula": "SrCaTeSe", "space_group": "R3m", "property": "point defect", "of": {"defect": "N on Se's site"}, "method": {"name": "DD-RSH-CAM supercell at one k-point, with the atoms held where r²SCAN+rVV10 left them after a search in PBEsol, and corrected for its size", "program": "VASP 6.6.1, with our DFT code for the band gap and the permittivities, and pydefect 0.10.1 for the correction", "known_error": "Four deep acceptors' levels were 0.4 to 1.2 eV deeper than measured."}, "notes": ["Charges from +3 to −1 were calculated, in a supercell of 48 atoms whose images lie 11.8 Å apart. There, at one mean-value k-point, away from Γ, VASP relaxed 16 defect structures with PBEsol, and then, with r²SCAN+rVV10, the best at each charge that the defect held. A relaxation stops, often at its first step in the second functional, once it is predicted to gain under 4 meV more in the first or 8 meV in the second, and that gain is counted. One that runs out of steps may have up to 50 meV left. The size correction (after Kumagai and Oba) uses a static permittivity of 10.8 to 10.9 by axis.", "The remaining notes are on the crystal's structure and ground state.", "The gap in r²SCAN+rVV10 is typically 20 to 30% too narrow, by our tests.", "With spin–orbit coupling a gap in r²SCAN+rVV10 is usually too narrow, so it needn't be nearer the real one than the gap without."], "caution": "Some of these results are doubtful; see the notes after them.", "values": {"host_band_gap_eV": 2.91, "stable_charges": [1, 0, -1], "further_charges_may_be_stable": true, "transition_levels": [{"charges": "+1/0", "above_valence_band_eV": 0.22, "below_conduction_band_eV": 2.69}, {"charges": "0/-1", "above_valence_band_eV": 1.15, "below_conduction_band_eV": 1.75}]}, "structure": {"cell": {"a": 4.442, "c": 21.86}, "sites": [["Sr", "3a", 0, 0, 0], ["Ca", "3a", 0, 0, 0.4895], ["Te", "3a", 0, 0, 0.2401], ["Se", "3a", 0, 0, 0.7486]], "relaxed_in": "r²SCAN+rVV10", "starting_structure": "a calculated one from the Alexandria database"}, "ground_state": {"method": "r²SCAN+rVV10", "program": "our DFT code", "energy_above_hull_meV_per_atom": 42, "magnetic_order": "none"}, "notes_on_the_results": {"notes": ["VASP then ran DD-RSH-CAM on three of the defect's structures and on the perfect cell, with the atoms held. Those are the states that were stable in r²SCAN or might become so, and the hybrid hasn't tested any other charge. The valence-band top is the perfect cell's highest level, moved by r²SCAN's step from its k-point to the true top, and the gap of 2.9 eV is DD-RSH-CAM's by our DFT code. These values leave out spin–orbit coupling, which narrows the ground state's gap by 0.24 eV. DD-RSH-CAM's share of exact exchange falls from 100% at short range to 19% at long range, which is the inverse of the crystal's electronic permittivity, and is half way between at 0.4 Å.", "As the Fermi level rises through the gap, the defect's charge goes from +1 to 0, then −1. (+1/0) lies 0.22 eV above the valence-band top and 2.69 eV below the conduction-band bottom. (0/−1) lies 1.15 eV above the valence-band top and 1.75 eV below the conduction-band bottom.", "Counting from the valence-band top, the study from r²SCAN+rVV10's energies, in HSE06's gap of 2.4 eV, has (0/−1) at 0.70 eV. That puts (0/−1) 1.71 eV below HSE06's conduction-band bottom. That study's energy at a charge of 0 isn't plain r²SCAN's, whose self-interaction tends to spread a carrier. The trapped hole's energy is taken from its orbital, as calculated in the same structure without that carrier.", "At a charge of −1, it has 3 Ca at 2.52 Å and 3 Sr at 2.89 Å, where Se had 3 Ca at 3.04 Å and 3 Sr at 3.13 Å. At a charge of 0, with one unpaired electron and 94% of the atoms' spin on one N, it has 3 Ca at 2.67 to 2.76 Å and 3 Sr at 3.01 to 3.05 Å, where Se had 3 Ca at 3.04 Å and 3 Sr at 3.13 Å. At a charge of +1, it has 1 Se at 1.93 Å, 1 Ca at 2.26 Å and 1 Sr at 2.44 Å, where Se had 3 Ca at 3.04 Å and 3 Sr at 3.13 Å (of which 2 Sr are now 3.71 to 5.90 Å away and 2 Ca are now 5.06 to 5.91 Å away), and lies 3.1 Å off the site.", "With self-interaction taken out, the study in r²SCAN traps a hole 0.70 eV from the valence-band top, at a charge of 0. Methods can differ by half an eV or more on such a carrier, even on one structure.", "At a charge of +1 it has moved so far that it is really an interstitial beside a vacancy. Only the nearest neighbours are listed, so longer bonds may be left out.", "No starting structure put a second hole into the first one's distortion, so a state with two may lie lower than any here, which would deepen its level or add one."]}, "run_times": {"this_property": ["Our DFT code, r²SCAN DFPT permittivity and Born charges with their ground state (4 atoms, 108 k-points, further k-points of its own for the field's response): 37 s on 4 vCPUs (AMD EPYC).", "Our DFT code, RPA@r²SCAN dielectric matrix at one q-point with its ground state (4 atoms, 4 k-points, 1,118 empty bands, 150 eV screening cutoff): 5 s on 16 vCPUs (AMD EPYC).", "Our DFT code, DD-RSH-CAM single point (4 atoms, 108 k-points): 13 s on 16 vCPUs (AMD EPYC).", "Our DFT code, r²SCAN single point, 2 runs (4 atoms): 6 s (108 k-points) and 10 s (338 k-points) on 4 vCPUs (AMD EPYC).", "Our DFT code, r²SCAN single point with band energies, 2 runs (4 atoms, 108 k-points): 8 s (bands at 8 k-points) and 13 s (bands at 69 k-points) on 4 vCPUs (AMD EPYC).", "Our DFT code, HSE06 single point (4 atoms, 108 k-points): 14 s on 16 vCPUs (AMD EPYC).", "Our DFT code, r²SCAN single point with band energies (4 atoms, 196 k-points, bands at 4 k-points): 7 s on 4 vCPUs (AMD EPYC).", "Our DFT code, r²SCAN DFPT Γ-point phonons, permittivity and Born charges with their ground state (4 atoms, 108 k-points, further k-points of its own for the field's response): 47 s on 4 vCPUs (AMD EPYC).", "pydefect, finite-size charge corrections, 26 runs: 1 to 4 s each on 4 vCPUs (AMD EPYC), summing to 52 s.", "Its runs, timed or not, include those on the perfect crystal, and the semilocal search for the defect's structures."]}}